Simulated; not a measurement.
{"material": "amorphous Sb₆Te₆₉S₂₅", "family": "selector and phase-change alloys", "design": {"base": "Te", "second": "Sb", "second_percent": 6, "third": "S", "third_percent": 25, "fourth": null, "fourth_percent": 0}, "nominal_atomic_percent": {"S": 25.0, "Sb": 6.0, "Te": 69.0}, "method": "One cell of this glass. A learned potential (a NEP) made a melt of about 100 atoms at 1400 K. The DFT code then cooled it on r²SCAN+rVV10's own forces, from 1200 to 300 K at 14 K/ps under 0.3 GPa, at Γ, with large-core PAW datasets, a cutoff of 300 eV, a smearing of 0.15 eV, steps of 7 fs and a loose convergence of the electrons. It then relaxed the atoms and the volume at 0 K, with its usual datasets. One cell's values scatter about the glass's. The load was chosen to bring six trial glasses near their measured densities when a learned potential cooled them. So fast a quench leaves more disorder than a real glass has, and the composition may really crystallise or unmix. The DFT code calculated the cells in r²SCAN+rVV10 at Γ, without spin. A cell counts as relaxed if no force is over 0.15 eV/Å. A learned potential proposes how the ions follow a strain or a field, and directions in which it slides are pinned. That can leave one cell's modulus a fifth too high. The moduli are Voigt's averages, an upper bound. Neighbours are counted within 0.4 Å of the sum of their covalent radii but not across four-membered rings, and their means are over the atoms. The mean bond length averages each kind of bond's median. The formation energy is from the elements' crystals, in the same build and at the same cutoff but on their own k-meshes, with no correction. The electrons' responses are plain r²SCAN's. ε∞ and the Born charges are by perturbation theory, on a shifted 2×2×2 mesh. The spectrum is the DFT code's, of independent electrons on a 2×2×2 mesh, with the empty bands raised by HSE06's shift. Tauc's line is fitted where α is 100,000 to 400,000 per cm. The index is at 1550 nm, from that spectrum alone. The index leaves out the defects' absorption, below the Tauc gap or under 0.25 eV in r²SCAN. From that cut up to the foot of the range of Tauc's fit, or to 0.2 eV above the cut if that is higher, ε₂ is capped by a curve of Tauc's form, (1 − cut/E)², which is scaled to meet the spectrum there, so that ε₂ falls to zero with no step. That shape is a choice. The cut, and the share of ε₂ that the cap keeps, are the whole glass's. A nearly gapless cell's index can be a fifth from the others'. In plain r²SCAN this cell's gap is 0.75 eV at Γ, but 0.59 eV on the spectrum's mesh, so a gap at Γ overstates its band gap.", "check_against_measurements": "None of these values has been checked against measurements.", "atoms_in_the_cell": {"S": 25, "Sb": 6, "Te": 69}, "density_g_per_cm3": 5.049, "youngs_modulus_gpa": null, "mean_coordination": 2.18, "mean_bond_length_angstrom": 2.647, "formation_energy_ev_per_atom": 0.073, "refractive_index": 3.84, "tauc_gap_ev": 0.856, "bulk_modulus_gpa": null, "shear_modulus_gpa": null, "electronic_dielectric_constant": 13.491, "hse06_gap_between_levels_at_gamma_ev": 1.058, "failures": [], "structure_relaxed_by_dft": {"cubic_cell_side_angstrom": 15.037, "positions_angstrom": {"S": [[8.557, 4.693, 2.093], [5.549, 6.414, 5.975], [3.032, 3.916, 6.404], [8.547, 4.916, 12.389], [12.239, 0.049, 9.023], [4.135, 8.346, 13.299], [3.354, 7.112, 2.791], [11.662, 10.94, 9.81], [12.764, 8.792, 0.156], [7.268, 0.071, 7.802], [13.051, 5.567, 13.369], [8.318, 7.03, 4.651], [7.75, 8.513, 12.143], [2.637, 7.345, 8.129], [12.519, 2.02, 9.308], [4.667, 9.986, 10.101], [9.106, 9.487, 0.65], [1.903, 10.924, 12.197], [14.905, 7.889, 12.08], [6.625, 7.715, 1.27], [5.469, 12.021, 0.515], [11.997, 1.911, 5.949], [13.83, 5.438, 9.182], [5.269, 6.457, 10.518], [14.814, 4.922, 7.438]], "Sb": [[12.55, 7.982, 12.832], [3.351, 8.002, 10.878], [6.003, 6.809, 12.879], [0.177, 9.884, 10.704], [6.593, 5.934, 3.072], [2.076, 5.05, 8.437]], "Te": [[3.222, 2.121, 2.245], [3.344, 7.275, 5.364], [10.342, 4.912, 7.12], [1.527, 0.147, 3.687], [0.515, 12.275, 5.62], [8.841, 2.524, 7.537], [7.371, 3.493, 0.356], [4.742, 4.417, 0.593], [0.972, 14.281, 0.001], [7.779, 11.95, 10.244], [13.952, 2.728, 4.715], [0.133, 8.276, 5.231], [4.493, 8.851, 1.631], [8.442, 6.338, 8.509], [1.547, 10.224, 14.457], [12.562, 14.644, 6.504], [11.302, 1.605, 12.295], [12.902, 1.843, 2.314], [10.345, 7.706, 3.539], [8.718, 14.331, 5.039], [2.686, 13.342, 1.981], [0.229, 10.444, 3.476], [4.225, 3.698, 11.779], [10.181, 13.841, 2.722], [7.096, 1.283, 11.832], [11.956, 9.608, 5.734], [7.484, 10.187, 13.908], [5.63, 9.62, 7.7], [5.084, 0.965, 8.307], [11.428, 5.085, 0.09], [12.909, 14.221, 3.109], [9.821, 4.712, 10.34], [14.751, 2.43, 10.281], [10.782, 8.61, 9.513], [14.924, 0.274, 12.002], [6.816, 0.974, 1.733], [6.573, 12.925, 2.414], [9.492, 6.59, 13.908], [5.383, 3.914, 7.039], [10.31, 0.578, 14.696], [12.748, 7.501, 7.928], [2.566, 14.932, 11.39], [14.283, 6.675, 3.118], [8.755, 2.134, 4.759], [8.622, 11.031, 4.382], [13.478, 11.45, 7.469], [13.038, 11.357, 11.815], [5.944, 2.28, 4.047], [1.984, 6.112, 14.689], [3.644, 1.478, 13.376], [1.636, 1.27, 7.565], [0.614, 13.827, 8.408], [6.62, 12.436, 7.82], [5.523, 11.965, 11.831], [6.515, 14.144, 13.626], [3.599, 0.156, 5.953], [1.87, 5.092, 12.122], [6.16, 9.683, 4.727], [2.737, 12.199, 9.107], [1.474, 4.13, 3.081], [11.221, 10.628, 0.362], [14.521, 11.949, 14.99], [12.06, 5.481, 4.164], [9.377, 0.487, 10.615], [2.935, 10.672, 6.703], [9.188, 13.195, 13.884], [4.747, 12.166, 4.573], [0.148, 4.239, 0.662], [9.557, 10.284, 6.922]]}}, "notes_on_the_results": {"why_null": "Values of youngs_modulus_gpa, bulk_modulus_gpa and shear_modulus_gpa that aren't known to be sound are left out."}, "run_times": ["melt and quench on a learned NEP in LAMMPS, and an anneal on PET-MAD-S 1.6, of which only 4 hot melts are used here, 6 runs (100 atoms): 901 to 1,038 s each on 4 vCPUs (AMD EPYC).", "r²SCAN+rVV10 dynamics in the DFT code, for one of a quench's four stages, 16 runs (100 atoms): 265 to 401 s each on one H100.", "r²SCAN+rVV10 relaxation, 4 runs (100 atoms): 87 to 172 s each on 8 vCPUs (AMD EPYC).", "r²SCAN optical spectrum and HSE06 levels in the DFT code, 4 runs (100 atoms): 179 to 397 s each on 16 vCPUs (AMD EPYC, Intel Xeon).", "r²SCAN+rVV10 elastic constants in the DFT code, with the ions' moves proposed by the learned potential PET-MAD-S 1.6, 4 runs (100 atoms): 191 to 393 s each on 16 vCPUs (AMD EPYC, Intel Xeon).", "r²SCAN response to a field in the DFT code (100 atoms): 25 s on one H100.", "r²SCAN+rVV10 force constants in the DFT code, along moves proposed by the learned potential PET-MAD-S 1.6 (100 atoms): 143 s on 16 vCPUs (AMD EPYC)."]}